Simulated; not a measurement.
{"formula": "CsK2V3F12", "space_group": "P-1", "property": "orbital make-up of the electronic states", "method": {"name": "r²SCAN+U (U = 1 eV on V), with Löwdin's projections of the states", "program": "our DFT code", "known_error": "In our tests on eleven compounds of Cr to Ni, VASP's U, which acts on other orbitals than our DFT code's, gave the d states 1 to 9 points more of the valence edge, in one made the lowest empty state another band's, and moved the d states' centre up by up to 0.4 eV and the anion's p down by up to 0.6 in the five where those were compared, while another choice of orbitals often changes a share by 10 to 60% of itself."}, "notes": ["Our DFT code projects the states on free atoms' orbitals, made orthogonal by Löwdin's method, and our own script averages over energy, so counts and shares are approximate.", "A shell's centre is the mean energy of the middle 80% of its filled states, over all its element's atoms, and its marks are the means around their 10% and 90% points. Its count includes its share of the bonds, so a formally empty shell has one too.", "What a shell has below the lowest energy that is counted, as in the 2s bands of N, O and F, is left out, so its count can be short.", "Energies are from the valence-band top, and states are counted down to −12 eV, or −17 for Cs 5p and K 3p. A shell may have gaps between its marks, so its centre is a mean and needn't be a level. Weight in a distant band can pull a mark far out, and the centre too.", "The U lowers the filled states of the shell that it acts on and raises the empty ones, so these figures depend on its size.", "The shares of the highest filled and the lowest empty state are means over any states that are degenerate with them. Those within 0.3 eV can differ, since a flatter band nearby can outweigh that state.", "The rest of the states lies in shells that aren't named, such as most elements' outer s, or in no orbital, as between the atoms. Most metals' empty p shells aren't projected on, so their neighbours' counts and shares take in part of that weight.", "The empty d shell of Cs isn't projected on, so the other atoms' shares take in part of that weight.", "These states are calculated without spin–orbit coupling, which would split Cs 5p.", "The remaining notes are on the crystal's structure and ground state.", "The crystal's structure is within 0.1 Å of space group C2/m.", "In our tests on five chlorides and bromides, the gap in r²SCAN with a U was up to 1.5 eV too narrow. We have tested no fluoride, whose gap may be several eV too narrow.", "r²SCAN+U can choose the wrong magnetic order, or give one to a crystal that really has none.", "With a U, an order of the d orbitals can distort a crystal far more than it really does."], "caution": "The crystal's structure or ground state is in some doubt; see the notes after the results.", "values": {"filled_shells": {"Cs 5p": {"electrons_per_atom": 5.9, "centre_eV": -6.98, "lower_mark_eV": -7.5, "upper_mark_eV": -4.4}, "K 3p": {"electrons_per_atom": 6.0, "centre_eV": -12.94, "lower_mark_eV": -13.0, "upper_mark_eV": -12.9}, "V 3d": {"electrons_per_atom": 2.9, "centre_eV": -2.45, "lower_mark_eV": -6.3, "upper_mark_eV": -0.1}, "F 2p": {"electrons_per_atom": 5.7, "centre_eV": -4.73, "lower_mark_eV": -6.3, "upper_mark_eV": -3.6}}, "shares_within_0.3_eV_of_the_valence_band_top_percent": {"V 3d": 79, "F 2p": 19, "the rest": 2}, "shares_within_0.3_eV_of_the_conduction_band_bottom_percent": {"V 3d": 86, "F 2p": 12, "the rest": 2}, "shares_of_the_highest_filled_state_percent": {"V 3d": 77, "F 2p": 21, "the rest": 2}, "shares_of_the_lowest_empty_state_percent": {"V 3d": 86, "F 2p": 12, "the rest": 2}, "other_spins_edge_below_the_valence_band_top_eV": 3.09, "other_spins_edge_above_the_conduction_band_bottom_eV": 1.23, "top_and_bottom_have_opposite_spins": false}, "structure": {"cell": {"a": 7.308, "b": 7.479, "c": 7.485, "alpha": 60.04, "beta": 65.3, "gamma": 65.28}, "sites": [["Cs", "1a", 0, 0, 0], ["K", "2i", 0.0892, 0.676, 0.6734], ["V", "1d", 0.5, 0, 0], ["V", "1e", 0.5, 0.5, 0], ["V", "1f", 0.5, 0, 0.5], ["F", "2i", 0.2128, 0.028, 0.5557], ["F", "2i", 0.2138, 0.5556, 0.0266], ["F", "2i", 0.2261, 0.122, 0.1252], ["F", "2i", 0.427, 0.1014, 0.7349], ["F", "2i", 0.4277, 0.7246, 0.0994], ["F", "2i", 0.4648, 0.297, 0.3071]], "relaxed_in": "r²SCAN+U (U = 1 eV on V)", "starting_structure": "a calculated one from the Alexandria database"}, "ground_state": {"method": "r²SCAN+U", "program": "our DFT code", "energy_above_hull_meV_per_atom": 45, "magnetic_order": "ferromagnetic", "kind_of_order_is_decided_in_this_method": false}, "notes_on_the_results": {"notes": ["The highest energy at which Cs 5p holds most of the states is −7.13 eV, with no empty range between that and the next filled states. The highest energy at which K 3p holds most of the states is −12.88 eV, and the next band begins 5.20 eV above that.", "The remaining notes are on the crystal's structure and ground state.", "The crystal's relaxation moved far from the starting structure.", "The crystal's relaxation began in space group R-3m with 18 atoms in the primitive cell, and didn't keep that symmetry.", "The magnetic order is undecided, since an order that lay near or below parallel spins in rougher runs has no final run on this structure.", "The electrons with a U may settle in several states, and this is the lowest that a search found in this cell."]}, "run_times": {"this_property": ["Our DFT code, r²SCAN+U single point with density of states (18 atoms, 4×4×4 k-mesh, 9×9×9 k-mesh for the density of states, spin-polarised): 1.8 min on 16 vCPUs (AMD EPYC)."]}}